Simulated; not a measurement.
{"material": "β-Al₁.₅In₀.₅O₃/β-Ga₂O₃ on β-Al₁.₅In₀.₅O₃(010)", "family": "junctions of β-Ga₂O₃'s alloys", "design": {"substrate": "beta-Al1.5In0.5O3", "face": "010", "first": "beta-Al1.5In0.5O3", "second": "beta-Ga2O3"}, "junction": "β-Al₁.₅In₀.₅O₃/β-Ga₂O₃ on β-Al₁.₅In₀.₅O₃(010)", "structure": "β-gallia", "substrate": "β-Al₁.₅In₀.₅O₃", "face": "(010)", "method": {"program": "dft", "version": "0.2.0 for most permittivities and relaxations of superlattices", "settings": "PAW at 520 eV. Each layer is relaxed in r²SCAN as a strained bulk crystal. Its band edges are those of a dielectric-dependent hybrid, which is PBE0 with its share of exact exchange set once to the inverse of the layer's electronic permittivity in r²SCAN. r²SCAN adds the shifts from a finer k-mesh and from spin–orbit coupling. The potentials at the atoms of an r²SCAN superlattice line up the two layers, whose middles are held while the interfaces relax, and the barriers are the mean of its two interfaces'."}, "check_against_measurements": {"summary": "The barrier for electrons was compared with 10 measured junctions of β-(Al,Ga)₂O₃ on β-Ga₂O₃ (Bhuiyan et al., 2020, 2021 and 2023; Wakabayashi et al., 2018), each a valence offset from photoemission plus measured gaps, with up to 52% Al, which was rounded to eighths. Its mean error was 0.07 eV in a value and 0.12 eV in a change between two junctions, but nine of the ten come from one laboratory and are uncertain by 0.15 to 0.2 eV, and four are on (100), which isn't offered here since its calculated value depends by up to 0.2 eV on where the alloy's cell is cut. The barrier for holes, on which the type of alignment rests, failed its check, and the face's effect, alloys with In or more Al, other substrates and the gaps are unchecked.", "properties": {"barrier for electrons": {"bar": "met", "least_change_taken_as_resolved": "0.2 eV"}}, "failed": {"barrier for holes": "an error in a change of 0.133 eV, against a bar of 0.06 and 0.125 for predicting no change"}}, "warnings": "An alloy is one small ordered cell, the interfaces are undoped, and the atoms don't vibrate. Whether a layer could be grown, or would relax its strain, separate or take another structure, is untested.", "definitions": "The barrier for electrons is the second layer's conduction edge less the first's, and that for holes is the first's valence edge less the second's. Of the four methods, the last is the result, and the only one that the check against measurements speaks of. The substrate only sets the lattice in the plane. Strain is positive under tension, against a lattice that in an alloy is interpolated linearly between calculated ones.", "barriers_from_the_first_layer_into_the_second_eV": {"r²SCAN": {"electrons": -0.774, "holes": 0.11}, "HSE06": {"electrons": -0.648, "holes": 0.074}, "dielectric-dependent hybrid": {"electrons": -0.811, "holes": -0.249}, "that hybrid with spin–orbit coupling": {"electrons": -0.811, "holes": -0.249}}, "calculated_alignment": "straddling (type I)", "layers": [{"material": "β-Al₁.₅In₀.₅O₃", "is_an_ordered_model_of_an_alloy": true, "strains_along_the_cell_vectors_in_the_plane_percent": [0.0, 0.0], "principal_strains_in_the_plane_percent": [0.0, 0.0], "strain_along_the_growth_percent": 0.56, "mean_bonds_A": {"In–O": 2.139, "Al–O": 1.97, "Al–O in tetrahedra": 1.774}, "electronic_permittivity_r2scan": 3.22, "share_of_exact_exchange": 0.311, "orbitals_of_the_edges_r2scan": {"valence": {"O 2p": 0.969, "Al 3p": 0.02}, "conduction": {"O 2s": 0.283, "O 2p": 0.092, "In 5s": 0.318, "In 5p": 0.02, "Al 3s": 0.278, "Al 3p": 0.008}}, "gap_eV": {"r²SCAN": 3.7, "HSE06": 4.759, "dielectric-dependent hybrid": 6.114, "that hybrid with spin–orbit coupling": 6.116}, "structure_before_relaxing_A": {"symbols": ["O", "O", "O", "O", "O", "O", "O", "O", "O", "O", "O", "O", "In", "In", "Al", "Al", "Al", "Al", "Al", "Al"], "cell": [[5.772, 0.0, 0.0], [-2.766416, 11.967415, 0.0], [0.0, 0.0, 3.035]], "positions": [[0.178461, 1.974624, 0.0], [2.771046, 2.070363, 0.0], [0.111262, 5.935838, 0.0], [2.894322, 6.031577, 0.0], [0.234538, 9.897053, 0.0], [2.827123, 9.992792, 0.0], [4.27753, 0.04787, 1.5175], [1.617746, 3.913345, 1.5175], [4.210331, 4.009084, 1.5175], [-1.204747, 7.958331, 1.5175], [1.387838, 8.054071, 1.5175], [-1.271946, 11.919546, 1.5175], [3.019011, 4.068921, 0.0], [-0.013426, 7.898494, 0.0], [1.369781, 1.914786, 1.5175], [1.635803, 10.052629, 1.5175], [4.339763, 1.077067, 0.0], [-1.334178, 10.890348, 0.0], [0.04903, 4.90664, 1.5175], [2.956555, 7.060775, 1.5175]]}, "structure_after_relaxing_A": {"symbols": ["O", "O", "O", "O", "O", "O", "O", "O", "O", "O", "O", "O", "In", "In", "Al", "Al", "Al", "Al", "Al", "Al"], "cell": [[5.772, 0.0, 0.0], [-2.766416, 11.967415, 0.0], [0.0, 0.0, 3.051883]], "positions": [[0.159606, 1.759618, -0.0], [2.727518, 1.870152, -0.0], [0.150698, 5.735841, -0.0], [2.854886, 6.231575, 0.0], [0.278066, 10.097264, 0.0], [2.845978, 10.207798, 0.0], [4.290903, 0.097648, 1.525941], [1.429973, 3.713612, 1.525941], [4.318929, 3.988899, 1.525941], [-1.313345, 7.978516, 1.525941], [1.575611, 8.253804, 1.525941], [-1.285319, 11.869767, 1.525941], [2.931809, 4.047219, -0.0], [0.073775, 7.920197, 0.0], [1.31005, 1.743768, 1.525941], [1.695534, 10.223647, 1.525941], [4.320123, 1.000741, -0.0], [-1.314539, 10.966674, 0.0], [0.049051, 4.825105, 1.525941], [2.956533, 7.142311, 1.525941]]}}, {"material": "β-Ga₂O₃", "is_an_ordered_model_of_an_alloy": false, "strains_along_the_cell_vectors_in_the_plane_percent": [-0.64, 0.24], "principal_strains_in_the_plane_percent": [-0.87, 0.81], "strain_along_the_growth_percent": -0.07, "mean_bonds_A": {"Ga–O": 1.997, "Ga–O in tetrahedra": 1.843}, "electronic_permittivity_r2scan": 3.77, "share_of_exact_exchange": 0.265, "orbitals_of_the_edges_r2scan": {"valence": {"O 2p": 0.984, "Ga 3d": 0.012}, "conduction": {"O 2s": 0.319, "O 2p": 0.01, "Ga 4s": 0.661, "Ga 4p": 0.01}}, "gap_eV": {"r²SCAN": 3.036, "HSE06": 4.184, "dielectric-dependent hybrid": 5.055, "that hybrid with spin–orbit coupling": 5.055}, "structure_before_relaxing_A": {"symbols": ["O", "O", "O", "O", "O", "O", "O", "O", "O", "O", "O", "O", "Ga", "Ga", "Ga", "Ga", "Ga", "Ga", "Ga", "Ga"], "cell": [[5.772, 0.0, 0.0], [-2.766416, 11.967415, 0.0], [0.0, 0.0, 3.039658]], "positions": [[0.178461, 1.974624, 0.0], [2.771046, 2.070363, 0.0], [0.111262, 5.935838, 0.0], [2.894322, 6.031577, 0.0], [0.234538, 9.897053, 0.0], [2.827123, 9.992792, 0.0], [4.27753, 0.04787, 1.519829], [1.617746, 3.913345, 1.519829], [4.210331, 4.009084, 1.519829], [-1.204747, 7.958331, 1.519829], [1.387838, 8.054071, 1.519829], [-1.271946, 11.919546, 1.519829], [3.019011, 4.068921, 0.0], [-0.013426, 7.898494, 0.0], [1.369781, 1.914786, 1.519829], [1.635803, 10.052629, 1.519829], [4.339763, 1.077067, 0.0], [-1.334178, 10.890348, 0.0], [0.04903, 4.90664, 1.519829], [2.956555, 7.060775, 1.519829]]}, "structure_after_relaxing_A": {"symbols": ["O", "O", "O", "O", "O", "O", "O", "O", "O", "O", "O", "O", "Ga", "Ga", "Ga", "Ga", "Ga", "Ga", "Ga", "Ga"], "cell": [[5.772, 0.0, 0.0], [-2.766416, 11.967415, 0.0], [0.0, 0.0, 3.036928]], "positions": [[0.170144, 1.963477, -0.0], [2.776389, 2.076727, -0.0], [0.103717, 5.949341, -0.0], [2.901867, 6.018075, 0.0], [0.229195, 9.890688, 0.0], [2.83544, 10.003939, -0.0], [4.285075, 0.034367, 1.518464], [1.612403, 3.906981, 1.518464], [4.218648, 4.020231, 1.518464], [-1.213064, 7.947184, 1.518464], [1.393182, 8.060435, 1.518464], [-1.279491, 11.933048, 1.518464], [3.012599, 4.07763, -0.0], [-0.007015, 7.889785, -0.0], [1.376193, 1.906078, 1.518464], [1.629392, 10.061338, 1.518464], [4.343736, 1.067468, -0.0], [-1.338151, 10.899947, -0.0], [0.045057, 4.91624, 1.518464], [2.960528, 7.051176, 1.518464]]}}], "superlattice": {"thicknesses_A": {"β-Al₁.₅In₀.₅O₃": 10.7, "β-Ga₂O₃": 10.6}, "atoms_held": [2, 5, 9, 12, 16, 19, 22, 25, 29, 32, 36, 39, 44, 47, 50, 53, 58, 61, 64, 67, 71, 74, 78, 81, 85, 88, 93, 96, 100, 103, 107, 110, 113, 116, 121, 124, 127, 130, 135, 138], "structure_before_relaxing_A": {"symbols": ["O", "O", "O", "O", "O", "O", "O", "O", "O", "O", "O", "O", "O", "O", "O", "O", "O", "O", "O", "O", "O", "O", "O", "O", "O", "O", "O", "O", "O", "O", "O", "O", "O", "O", "O", "O", "O", "O", "O", "O", "O", "O", "In", "In", "In", "In", "In", "In", "In", "Al", "Al", "Al", "Al", "Al", "Al", "Al", "Al", "Al", "Al", "Al", "Al", "Al", "Al", "Al", "Al", "Al", "Al", "Al", "Al", "Al", "O", "O", "O", "O", "O", "O", "O", "O", "O", "O", "O", "O", "O", "O", "O", "O", "O", "O", "O", "O", "O", "O", "O", "O", "O", "O", "O", "O", "O", "O", "O", "O", "O", "O", "O", "O", "O", "O", "O", "O", "O", "O", "Ga", "Ga", "Ga", "Ga", "Ga", "Ga", "Ga", "Ga", "Ga", "Ga", "Ga", "Ga", "Ga", "Ga", "Ga", "Ga", "Ga", "Ga", "Ga", "Ga", "Ga", "Ga", "Ga", "Ga", "Ga", "Ga", "Ga", "Ga"], "cell": [[5.772, 0.0, 0.0], [-2.766416, 11.967415, 0.0], [0.0, 0.0, 21.310839]], "positions": [[0.159606, 1.759618, 0.0], [0.159606, 1.759618, 3.051883], [0.159606, 1.759618, 6.103766], [0.159606, 1.759618, 9.155649], [2.727518, 1.870152, 3.051883], [2.727518, 1.870152, 6.103766], [2.727518, 1.870152, 9.155649], [0.150698, 5.735841, 0.0], [0.150698, 5.735841, 3.051883], [0.150698, 5.735841, 6.103766], [0.150698, 5.735841, 9.155649], [2.854886, 6.231575, 3.051883], [2.854886, 6.231575, 6.103766], [2.854886, 6.231575, 9.155649], [0.278066, 10.097264, 0.0], [0.278066, 10.097264, 3.051883], [0.278066, 10.097264, 6.103766], [0.278066, 10.097264, 9.155649], [2.845978, 10.207798, 3.051883], [2.845978, 10.207798, 6.103766], [2.845978, 10.207798, 9.155649], [4.290903, 0.097648, 1.525941], [4.290903, 0.097648, 4.577824], [4.290903, 0.097648, 7.629707], [1.429973, 3.713612, 1.525941], [1.429973, 3.713612, 4.577824], [1.429973, 3.713612, 7.629707], [1.429973, 3.713612, 10.68159], [4.318929, 3.988899, 1.525941], [4.318929, 3.988899, 4.577824], [4.318929, 3.988899, 7.629707], [-1.313345, 7.978516, 1.525941], [-1.313345, 7.978516, 4.577824], [-1.313345, 7.978516, 7.629707], [-1.313345, 7.978516, 10.68159], [1.575611, 8.253804, 1.525941], [1.575611, 8.253804, 4.577824], [1.575611, 8.253804, 7.629707], [-1.285319, 11.869767, 1.525941], [-1.285319, 11.869767, 4.577824], [-1.285319, 11.869767, 7.629707], [-1.285319, 11.869767, 10.68159], [2.931809, 4.047219, 0.0], [2.931809, 4.047219, 3.051883], [2.931809, 4.047219, 6.103766], [2.931809, 4.047219, 9.155649], [0.073775, 7.920197, 3.051883], [0.073775, 7.920197, 6.103766], [0.073775, 7.920197, 9.155649], [1.31005, 1.743768, 1.525941], [1.31005, 1.743768, 4.577824], [1.31005, 1.743768, 7.629707], [1.695534, 10.223647, 1.525941], [1.695534, 10.223647, 4.577824], [1.695534, 10.223647, 7.629707], [1.695534, 10.223647, 10.68159], [4.320123, 1.000741, 0.0], [4.320123, 1.000741, 3.051883], [4.320123, 1.000741, 6.103766], [4.320123, 1.000741, 9.155649], [-1.314539, 10.966674, 3.051883], [-1.314539, 10.966674, 6.103766], [-1.314539, 10.966674, 9.155649], [0.049051, 4.825105, 1.525941], [0.049051, 4.825105, 4.577824], [0.049051, 4.825105, 7.629707], [2.956533, 7.142311, 1.525941], [2.956533, 7.142311, 4.577824], [2.956533, 7.142311, 7.629707], [2.956533, 7.142311, 10.68159], [0.170144, 1.963477, 12.200054], [0.170144, 1.963477, 15.236982], [0.170144, 1.963477, 18.27391], [2.776389, 2.076727, 12.200054], [2.776389, 2.076727, 15.236982], [2.776389, 2.076727, 18.27391], [2.776389, 2.076727, 0.0], [0.103717, 5.949341, 12.200054], [0.103717, 5.949341, 15.236982], [0.103717, 5.949341, 18.27391], [2.901867, 6.018075, 12.200054], [2.901867, 6.018075, 15.236982], [2.901867, 6.018075, 18.27391], [2.901867, 6.018075, 0.0], [0.229195, 9.890688, 12.200054], [0.229195, 9.890688, 15.236982], [0.229195, 9.890688, 18.27391], [2.83544, 10.003939, 12.200054], [2.83544, 10.003939, 15.236982], [2.83544, 10.003939, 18.27391], [2.83544, 10.003939, 0.0], [4.285075, 0.034367, 10.68159], [4.285075, 0.034367, 13.718518], [4.285075, 0.034367, 16.755447], [4.285075, 0.034367, 19.792374], [1.612403, 3.906981, 13.718518], [1.612403, 3.906981, 16.755447], [1.612403, 3.906981, 19.792374], [4.218648, 4.020231, 10.68159], [4.218648, 4.020231, 13.718518], [4.218648, 4.020231, 16.755447], [4.218648, 4.020231, 19.792374], [-1.213064, 7.947184, 13.718518], [-1.213064, 7.947184, 16.755447], [-1.213064, 7.947184, 19.792374], [1.393182, 8.060435, 10.68159], [1.393182, 8.060435, 13.718518], [1.393182, 8.060435, 16.755447], [1.393182, 8.060435, 19.792374], [-1.279491, 11.933048, 13.718518], [-1.279491, 11.933048, 16.755447], [-1.279491, 11.933048, 19.792374], [3.012599, 4.07763, 12.200054], [3.012599, 4.07763, 15.236982], [3.012599, 4.07763, 18.27391], [-0.007015, 7.889785, 12.200054], [-0.007015, 7.889785, 15.236982], [-0.007015, 7.889785, 18.27391], [-0.007015, 7.889785, 0.0], [1.376193, 1.906078, 10.68159], [1.376193, 1.906078, 13.718518], [1.376193, 1.906078, 16.755447], [1.376193, 1.906078, 19.792374], [1.629392, 10.061338, 13.718518], [1.629392, 10.061338, 16.755447], [1.629392, 10.061338, 19.792374], [4.343736, 1.067468, 12.200054], [4.343736, 1.067468, 15.236982], [4.343736, 1.067468, 18.27391], [-1.338151, 10.899947, 12.200054], [-1.338151, 10.899947, 15.236982], [-1.338151, 10.899947, 18.27391], [-1.338151, 10.899947, 0.0], [0.045057, 4.91624, 10.68159], [0.045057, 4.91624, 13.718518], [0.045057, 4.91624, 16.755447], [0.045057, 4.91624, 19.792374], [2.960528, 7.051176, 13.718518], [2.960528, 7.051176, 16.755447], [2.960528, 7.051176, 19.792374]]}, "structure_after_relaxing_A": {"symbols": ["O", "O", "O", "O", "O", "O", "O", "O", "O", "O", "O", "O", "O", "O", "O", "O", "O", "O", "O", "O", "O", "O", "O", "O", "O", "O", "O", "O", "O", "O", "O", "O", "O", "O", "O", "O", "O", "O", "O", "O", "O", "O", "In", "In", "In", "In", "In", "In", "In", "Al", "Al", "Al", "Al", "Al", "Al", "Al", "Al", "Al", "Al", "Al", "Al", "Al", "Al", "Al", "Al", "Al", "Al", "Al", "Al", "Al", "O", "O", "O", "O", "O", "O", "O", "O", "O", "O", "O", "O", "O", "O", "O", "O", "O", "O", "O", "O", "O", "O", "O", "O", "O", "O", "O", "O", "O", "O", "O", "O", "O", "O", "O", "O", "O", "O", "O", "O", "O", "O", "Ga", "Ga", "Ga", "Ga", "Ga", "Ga", "Ga", "Ga", "Ga", "Ga", "Ga", "Ga", "Ga", "Ga", "Ga", "Ga", "Ga", "Ga", "Ga", "Ga", "Ga", "Ga", "Ga", "Ga", "Ga", "Ga", "Ga", "Ga"], "cell": [[5.772, 0.0, 0.0], [-2.766416, 11.967415, 0.0], [0.0, 0.0, 21.310839]], "positions": [[0.128957, 1.815178, 0.081281], [0.149302, 1.776704, 3.069613], [0.159606, 1.759618, 6.103766], [0.124116, 1.818418, 9.090635], [2.729474, 1.892064, 3.05793], [2.727518, 1.870152, 6.103766], [2.748999, 1.905222, 9.102526], [0.140295, 5.908125, 0.07162], [0.169676, 5.747098, 3.074014], [0.150698, 5.735841, 6.103766], [0.134336, 5.757809, 9.096502], [2.898553, 6.267036, 3.037652], [2.854886, 6.231575, 6.103766], [2.891587, 6.261471, 9.160846], [0.256022, 9.935047, 0.06288], [0.269676, 10.077716, 3.051599], [0.278066, 10.097264, 6.103766], [0.262612, 10.061021, 9.165377], [2.844743, 10.163679, 3.059031], [2.845978, 10.207798, 6.103766], [2.839963, 10.14828, 9.142488], [4.280146, 0.055985, 1.549708], [4.290903, 0.097648, 4.577824], [4.287186, 0.07356, 7.61882], [1.451846, 3.758016, 1.511212], [1.429973, 3.713612, 4.577824], [1.451263, 3.726215, 7.642739], [1.551258, 3.831536, 10.784469], [4.36346, 4.00636, 1.51859], [4.318929, 3.988899, 4.577824], [4.314988, 3.986844, 7.641439], [-1.247544, 7.966947, 1.386092], [-1.313345, 7.978516, 4.577824], [-1.316996, 8.006196, 7.64087], [-1.283764, 7.932636, 10.839271], [1.51459, 8.192806, 1.461894], [1.575611, 8.253804, 4.577824], [1.554296, 8.245044, 7.642331], [-1.289873, 11.909894, 1.595089], [-1.285319, 11.869767, 4.577824], [-1.290299, 11.871975, 7.629112], [-1.283021, 11.878201, 10.618344], [3.003293, 4.055566, -0.037211], [2.948303, 4.081012, 3.033287], [2.931809, 4.047219, 6.103766], [2.97019, 4.092655, 9.203809], [0.053722, 7.899617, 3.013382], [0.073775, 7.920197, 6.103766], [0.03019, 7.89494, 9.213856], [1.320075, 1.790101, 1.570224], [1.31005, 1.743768, 4.577824], [1.327189, 1.7639, 7.608896], [1.643691, 10.158312, 1.567995], [1.695534, 10.223647, 4.577824], [1.688329, 10.193035, 7.612648], [1.645529, 10.140286, 10.635115], [4.318415, 1.001317, 0.057519], [4.314767, 1.006513, 3.056534], [4.320123, 1.000741, 6.103766], [4.314381, 0.999762, 9.122473], [-1.325623, 10.947906, 3.072441], [-1.314539, 10.966674, 6.103766], [-1.330421, 10.932817, 9.126003], [0.076581, 4.882713, 1.52722], [0.049051, 4.825105, 4.577824], [0.053622, 4.809018, 7.610665], [2.974793, 7.176437, 1.504627], [2.956533, 7.142311, 4.577824], [2.953789, 7.157195, 7.628779], [2.94961, 7.112032, 10.723284], [0.16713, 1.89391, 12.188472], [0.170144, 1.963477, 15.236982], [0.167996, 1.908464, 18.277378], [2.761622, 2.041759, 12.213024], [2.776389, 2.076727, 15.236982], [2.763766, 2.060709, 18.275176], [2.749506, 1.899075, 0.074324], [0.12968, 5.981053, 12.205277], [0.103717, 5.949341, 15.236982], [0.132902, 5.982696, 18.259257], [2.881198, 6.039728, 12.135782], [2.901867, 6.018075, 15.236982], [2.904463, 6.030626, 18.295097], [2.892056, 6.171808, 0.069127], [0.248205, 9.922579, 12.151563], [0.229195, 9.890688, 15.236982], [0.233411, 9.905576, 18.27848], [2.790237, 10.089703, 12.132384], [2.83544, 10.003939, 15.236982], [2.822544, 10.013612, 18.296135], [2.802337, 10.08819, 0.080378], [4.281331, 0.043412, 10.618289], [4.274665, 0.036924, 13.719134], [4.285075, 0.034367, 16.755447], [4.279776, 0.07549, 19.859554], [1.604315, 3.904668, 13.726117], [1.612403, 3.906981, 16.755447], [1.550426, 3.854855, 19.708433], [4.260248, 3.967808, 10.838111], [4.216699, 4.041908, 13.73798], [4.218648, 4.020231, 16.755447], [4.295456, 4.002709, 19.646642], [-1.224429, 7.954132, 13.742526], [-1.213064, 7.947184, 16.755447], [-1.18311, 7.958124, 19.77716], [1.509001, 8.164799, 10.761875], [1.402007, 8.072858, 13.722253], [1.393182, 8.060435, 16.755447], [1.399513, 8.095641, 19.800839], [-1.283082, 11.909188, 13.70738], [-1.279491, 11.933048, 16.755447], [-1.283126, 11.893696, 19.808029], [2.984373, 4.05383, 12.259255], [3.012599, 4.07763, 15.236982], [3.000718, 4.061237, 18.231661], [0.007484, 7.936669, 12.255226], [-0.007015, 7.889785, 15.236982], [0.005667, 7.917671, 18.255392], [0.034198, 7.923822, -0.035551], [1.325974, 1.820554, 10.638484], [1.370906, 1.874049, 13.706291], [1.376193, 1.906078, 16.755447], [1.312769, 1.840786, 19.830875], [1.64281, 10.082723, 13.699481], [1.629392, 10.061338, 16.755447], [1.634332, 10.111269, 19.835357], [4.323635, 1.033877, 12.170372], [4.343736, 1.067468, 15.236982], [4.323526, 1.05154, 18.294066], [-1.341874, 10.897672, 12.168541], [-1.338151, 10.899947, 15.236982], [-1.34411, 10.898228, 18.273509], [-1.334944, 10.910592, 0.053329], [0.038643, 4.893897, 10.727191], [0.045369, 4.927761, 13.715772], [0.045057, 4.91624, 16.755447], [0.060617, 4.966712, 19.780495], [2.960078, 7.032204, 13.697039], [2.960528, 7.051176, 16.755447], [2.974339, 7.101801, 19.796372]]}}, "run_times": ["r²SCAN relaxation of a strained layer in the DFT code, 2 runs (20 atoms): 26 to 37 s each on 16 vCPUs (Intel Xeon).", "r²SCAN bands and permittivity of a strained layer in the DFT code, 2 runs (20 atoms): 83 to 91 s each on 16 vCPUs (AMD EPYC, Intel Xeon).", "r²SCAN, HSE06, dielectric-dependent hybrid and spin–orbit levels of a strained layer in the DFT code, 2 runs (20 atoms): 43 to 59 s each on 16 vCPUs (AMD EPYC).", "r²SCAN relaxation of the superlattice (140 atoms): 160 s on 16 vCPUs (Intel Xeon)."]}